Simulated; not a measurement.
{"formula": "Cs5Br4Cl", "space_group": "Immm", "property": "effective masses", "method": {"name": "r²SCAN+rVV10 without spin–orbit coupling or phonons, as the bare bands' conductivity masses, averaged over each edge's carriers at 300 K", "program": "The DFT code and BoltzTraP2 26.3.1", "known_error": "We have no test on bands as narrow as its holes', whose masses depend strongly on the functional, and whose real carriers often hop as small polarons, while in our tests the electrons' masses of 12 semiconductors were 8% off HSE06's."}, "notes": ["A carrier's mass is the harmonic mean over directions.", "The distance to the next band is the least at one k-point, among the states within 0.1 eV of the edge.", "The remaining notes are on the crystal's structure and ground state.", "The gap of a halide in r²SCAN+rVV10 is typically 25 to 35% too narrow, by our tests."], "structure": {"cell": {"a": 5.062, "b": 7.168, "c": 25.322}, "sites": [["Cs", "2a", 0, 0, 0], ["Cs", "4i", 0, 0, 0.2016], ["Cs", "4i", 0, 0, 0.4055], ["Br", "4j", 0.5, 0, 0.1002], ["Br", "4j", 0.5, 0, 0.3033], ["Cl", "2d", 0.5, 0, 0.5]], "relaxed_in": "r²SCAN+rVV10", "starting_structure": "a calculated one from the Alexandria database"}, "values": {"electron_mass_mₑ": 0.39, "electron_density_of_states_mass_mₑ": 0.39, "effective_density_of_conduction_states_at_300_K_per_cm3": 6e+18, "conduction_bottom_at": "Γ", "distance_to_the_next_conduction_band_eV": 0.57, "hole_mass_mₑ": 3.0, "hole_masses_by_direction_mₑ": {"along b": 1.1, "along a": 18, "along c": 27}, "hole_density_of_states_mass_mₑ": 13, "effective_density_of_valence_states_at_300_K_per_cm3": 1.2e+21, "valence_top_at": "Γ", "distance_to_the_next_valence_band_eV": 0.0}, "ground_state": {"method": "r²SCAN+rVV10", "program": "dft", "energy_above_hull_meV_per_atom": 44, "magnetic_order": "none"}, "run_times": {"this_property": ["r²SCAN+rVV10 single point with band energies, 6 runs (10 atoms, 25 k-points): from 9 s (bands at 29 k-points) to 20 s (bands at 320 k-points) on 16 vCPUs, summing to 81 s.", "BoltzTraP2, band interpolation and Boltzmann transport (10 atoms, 14 bands, 455 irreducible k-points): 12 s on 4 vCPUs (AMD EPYC).", "Together these used 22 vCPU-minutes."]}}